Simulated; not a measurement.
{"title": "Selective deposition: binding and first reactions of Hf(MeCp)₂Me₂ [dimethylbis(methylcyclopentadienyl)hafnium] on bare C54-TiSi₂(001)", "notation": "A star marks what is bound to the surface. MeCp is methylcyclopentadienyl and Me is methyl.", "series": [{"series": "Selective deposition: Hf(MeCp)₂Me₂ [dimethylbis(methylcyclopentadienyl)hafnium] on each surface", "what_changes": "the surface"}, {"series": "Selective deposition: each precursor on bare C54-TiSi₂(001)", "what_changes": "the precursor"}], "method": {"slab": "The slab was cut from the bulk crystal, with 4 atomic layers. The lowest 2 are held at the bulk's places. For this record DFT relaxed all but the 48 held atoms of the slab's 96 (Ti₃₂Si₆₄), in a periodic cell of 12.55 by 12.62 Å at 98° (1.57 nm²) that is 30 Å high.", "dft": "Plane-wave PAW DFT, with a cutoff of 510 eV (around which the plane waves fade out), a 3×3 mesh of k-points centred on Γ, Gaussian smearing of 0.2 eV and a dipole correction. Each gas is one molecule in a box, at the same cutoff. Structures were converged on r²SCAN+rVV10's own forces, to 0.03 eV/Å unless a doubt says otherwise, by our optimiser, in which a learned potential only chooses the next point. Each energy is then a single point with a search for lower electronic states, magnetic ones included. The values in optB88-vdW, rev-vdW-DF2 and RPBE are such single points on r²SCAN+rVV10's structures, and not those methods' own minima or saddles. RPBE has no dispersion term, so can put a state that dispersion binds, as it does a large adsorbed molecule, far too high.", "search_for_poses": "Poses of the whole molecule were proposed by the learned potential PET-MAD-S 1.6.0 and another learned potential, from 240 starts and by brief heating. DFT relaxed 7 of the lowest. The bound state is the lowest that stayed whole, of those and of the reactions' own starts, and a lower one may exist.", "search_for_reactions": "The sorts of reaction were chosen by rule, from the molecule's groups and the face's sites. Each was searched with the potential PET-MAD (PET-MAD-S 1.6, learned from r²SCAN without spin), with D3(BJ) added, from many docked starts at a few sites of each kind and from the lowest poses, by climbing from half-made bonds and by driving them. DFT followed the likeliest paths of the likeliest sorts, going by their tops and by how firmly their products are held. A product is its own path's, and a lower one may lie at another site. A saddle has a negative curvature in DFT, and was followed down on both sides. No barrier was searched for between the gas, the bound state and a path's own start. A lower path, or another reaction altogether, may exist.", "warnings": "The optimiser's points go through the program's interface for dynamics, which can warn of a trajectory's energy whenever the search jumps to an unrelated structure. A real change of electronic state at a given structure shows against its single point, and is then listed as a doubt.", "states": "All of these are r²SCAN+rVV10's, unless a key names another method. An atom's number is its place in the cell, and a bonded neighbour is any atom within about 1.3 times the sum of the covalent radii, which at a saddle can be a mere contact. Energies count from the surface before the step, with any arriving gas far away. An imaginary wavenumber is from DFT's curvature along a direction that the optimiser's model gave, so its size is a lower limit. Atoms' moments are Hirshfeld's. Where a molecule has no bound empty level, its LUMO is a state of its box. A d band's centre is taken from 10 eV below the Fermi level to 5 eV above. The dipole is the whole cell's, and is positive where its positive end is on top. Lists of vibrations hold the other atoms still, and so can give a smaller imaginary one. Positions are those of the molecule and the atoms that hold it, with the vacuum along +z."}, "known_errors": ["This method's transition states missed our check against measurements: r²SCAN+rVV10 put 18 of 19, mostly of small molecules on silicon and metals, lower against the gas than experiments do, and was off by 0.38 eV on average (76% of their mean size, or 3.7 decades in a rate at 250 °C), and rev-vdW-DF2 by 0.30 eV (59%). A second check judged r²SCAN+rVV10's mean errors by pass marks that we fixed beforehand. Its measurements are mostly of small molecules, and its desorptions mostly of weakly bound ones, near 200 K. The 55 free-energy barriers to desorption from metals were 22% off, mostly too high, which passes, but is no better than guessing one value for all (rev-vdW-DF2 was 30% off, mostly too low, and misses). Without Au and Ag r²SCAN+rVV10's error is 32%, which would miss. The 31 on bare oxides and graphite were 18% off, which passes (rev-vdW-DF2 was 29% off, and misses). The 20 prefactors of desorption were 1.5 decades off, mostly too high, which only just passes, but is no better than guessing one value for all. The 16 free-energy barriers to a first reaction on metals were 26% off, mostly too low, which misses (rev-vdW-DF2 was 26% off, mostly too low, and misses). The 14 free-energy barriers to a layer's decomposition on metals were 51% off, mostly too high, which misses, and is no better than guessing one value for all (rev-vdW-DF2 was 50% off, and misses). The worst was four times too high, in a perfect layer that left its fragments no free site, and 3 more layers gave no value. The 10 chances that a precursor reacts at a collision were 4.2 decades off, too high in 8, which misses, and is no better than guessing one value for all (rev-vdW-DF2 was 4.0 decades off, too high in 8, and misses). About half of those references are our estimates from the dose that saturates a face, whereas the calculation is for its best site. The 12 chances that H₂ or CH₄ reacts at a collision with a metal were 1.6 decades off, too high in 12, which passes (rev-vdW-DF2 was 1.0 decades off, too high in 10, and passes). The 43 full layers' densities were 27% off, which misses. On metals the outcome was right for 42 of 43 molecules that react on heating, and 18 of 27 that leave whole, which misses. Another 5 of its slowest cases hadn't ended. No rate was checked for a precursor of Mo, Ru or Hf, on a native oxide, or for any precursor on a layer.", "In r²SCAN+rVV10, 39 bound states moved by 0.02 eV on average (1% of the binding), and by 0.2 eV at most. The tops of 34 fastest reactions moved by 0.11 eV (11% of the barrier): four were lower by 0.1 to 0.5 eV, and three were higher, the worst by 0.8 and 1.2 eV. Once a slower reaction's top fell by 0.5 eV, which made it the fastest. Both searches share their potentials and their rules for sites, so they can miss the same path.", "Outside the rates, energies are electronic ones, extrapolated to no smearing, with no zero-point, thermal or entropy terms and no spin–orbit coupling. They hold for this slab and coverage, and the slab's size wasn't varied for this case.", "The face is one ideal slab, without steps, defects or impurities other than any that its description names, and it carries one such molecule in each cell.", "These are calculated steps on ideal slabs, and no forecast of whether or where a film grows, even where the methods agree. A rule that we built on such steps called 22 of 50 published cases of selective deposition rightly (44%), where always saying “no selectivity” gets 25.", "The TiSi₂(001) slab isn't in its lowest form. The values here count from the slab as it was prepared, unless they say otherwise. We didn't test whether a state has taken a lower form."], "doubts": ["Some of these results are doubtful; see the notes after them."], "binding": {"value": {"quantity": "adsorption energy, which is negative where it binds. With its sign turned it's the barrier to desorption, if none lies in the way of adsorption", "eV": {"r²SCAN+rVV10": -1.75, "optB88-vdW": -1.73, "rev-vdW-DF2": -1.52, "RPBE": 0.17}, "agreement": "The slab's 3 methods with dispersion agree on the sign, and span 0.23 eV, or 13% of r²SCAN+rVV10's value. RPBE, without dispersion, has the opposite sign to r²SCAN+rVV10."}, "relaxed_poses_above_the_lowest_in_r²SCAN+rVV10_eV": "0.00, 0.00, 0.04, 0.05, 0.15, 0.45, 0.60 (it reacted). These are the relaxations' own energies, before any search for a lower magnetic state.", "held_by": "2 bonds between its C and the face's Ti", "shortest_distances_Å": {"its C to the face's Ti": 2.49}, "states": {"the surface alone": {"bonded_neighbours_Å": {"Ti73": "8 Si at 2.51 to 2.86", "Ti77": "8 Si at 2.51 to 2.86"}, "bader_charges_e": {"Ti73": 1.23, "Ti77": 1.23}, "work_function_eV": 3.84, "d_band_centres_from_the_fermi_level_eV": {"Ti73": 0.67, "Ti77": 0.67}, "dipole_e_Å": 0.05}, "the free molecule": {"bonded_neighbours_Å": {"Hf97": "12 C at 2.24 to 2.56", "C124": "H126 1.09, H127 1.10, H125 1.10, Hf97 2.24", "C128": "H130 1.09, H129 1.10, H131 1.10, Hf97 2.24"}, "bader_charges_e": {"Hf97": 2.17, "C124": -0.46, "C128": -0.46}, "homo_lumo_gap_eV": {"r²SCAN+rVV10": 4.4}}, "the bound molecule": {"bonded_neighbours_Å": {"Ti73": "Si81 2.56, Si57 2.57, Si83 2.67, Si66 2.70, Si86 2.71, Si89 2.71, Si93 2.83, C124 2.56", "Ti77": "C128 2.49, Si61 2.58, Si70 2.63, Si91 2.65, Si94 2.67, Si85 2.74, Si87 2.77, Si93 2.87", "Hf97": "12 C at 2.27 to 2.54", "C124": "H126 1.09, H125 1.10, H127 1.11, Hf97 2.28, Ti73 2.56", "C128": "H130 1.09, H129 1.10, H131 1.11, Hf97 2.27, Ti77 2.49"}, "bader_charges_e": {"Ti73": 1.31, "Ti77": 1.3, "Hf97": 2.17, "C124": -0.58, "C128": -0.59, "sum over the atoms from the gas": -0.06}, "work_function_eV": 2.85, "dipole_e_Å": 0.9}}, "vibrations": {"method": "r²SCAN+rVV10, harmonic, with imaginary wavenumbers written as negative", "moving_atoms": "C14H20Hf", "zero_point_energy_less_the_reactants_eV": 0.01, "wavenumbers_per_cm": [3231, 3229, 3219, 3216, 3208, 3203, 3169, 3164, 3104, 3102, 3097, 3085, 3077, 3077, 3016, 3015, 2996, 2975, 2852, 2846, 1520, 1518, 1496, 1495, 1477, 1473, 1435, 1435, 1417, 1416, 1413, 1410, 1406, 1402, 1399, 1394, 1379, 1377, 1263, 1259, 1255, 1253, 1090, 1086, 1068, 1060, 1047, 1046, 1044, 1043, 1020, 993, 992, 990, 951, 950, 928, 916, 876, 870, 869, 864, 856, 835, 828, 817, 812, 797, 643, 642, 631, 629, 625, 621, 607, 551, 483, 459, 368, 365, 335, 329, 313, 302, 298, 283, 266, 253, 239, 236, 196, 179, 172, 150, 142, 132, 106, 83, 63, 52, 46, 32, 29, 28, 21]}, "positions_Å": "Ti73 0.32 2.47 12.54; Ti77 4.99 4.01 12.54; Hf97 2.68 3.22 16.45; C98 2.74 1.62 18.33; C99 2.22 0.86 17.26; C100 0.89 0.20 17.19; C101 3.25 0.76 16.28; C102 4.40 1.43 16.76; C103 4.09 1.97 18.03; H104 2.21 1.86 19.24; H105 0.92 -0.77 17.70; H106 0.59 0.01 16.15; H107 0.11 0.80 17.67; H108 3.15 0.26 15.33; H109 5.34 1.52 16.24; H110 4.75 2.54 18.66; C111 2.78 4.92 18.24; C112 3.17 5.64 17.08; C113 4.49 6.30 16.84; C114 2.05 5.67 16.22; C115 0.97 5.01 16.85; C116 1.42 4.54 18.10; H117 3.41 4.73 19.10; H118 4.48 7.31 17.26; H119 4.70 6.40 15.77; H120 5.31 5.75 17.31; H121 2.04 6.11 15.23; H122 -0.02 4.88 16.43; H123 0.83 4.01 18.83; C124 1.03 2.65 14.99; H125 0.77 3.59 14.48; H126 0.13 2.20 15.41; H127 1.54 1.92 14.34; C128 4.26 3.72 14.89; H129 3.94 4.67 14.44; H130 5.29 3.78 15.25; H131 4.14 2.84 14.24"}, "reactions": [{"sort": "scission of one of its C–H bonds", "equation": "Hf(MeCp)₂Me₂ → C₁₄H₁₉Hf* + H*, by C–H scission", "reacting_bonds": {"where_the_path's_search_began": "at a C bonded to two C, one H and one Hf, with the molecule's H brought to a Si atom bonded to two Si and four Ti, and its C to a Ti atom bonded to eight Si and two Ti", "bonds_to_break": ["C102–H109"], "pairs_that_the_search_drew_together": ["H109–Si81", "C102–Ti77"]}, "outcome": "One saddle was found on the path.", "values": [{"quantity": "barrier, from the bound molecule to the highest saddle", "eV": {"r²SCAN+rVV10": 0.93, "optB88-vdW": 0.95, "rev-vdW-DF2": 0.76, "RPBE": 0.95}, "agreement": "The slab's 3 methods with dispersion span 0.19 eV, or 20% of r²SCAN+rVV10's value."}, {"quantity": "energy of the highest saddle, from the reactants apart", "eV": {"r²SCAN+rVV10": -0.82, "optB88-vdW": -0.79, "rev-vdW-DF2": -0.76, "RPBE": 1.12}, "agreement": "The slab's 3 methods with dispersion agree on the sign, and span 0.06 eV, or 7% of r²SCAN+rVV10's value. RPBE, without dispersion, has the opposite sign to r²SCAN+rVV10."}, {"quantity": "reaction energy with all the products on the surface, from the reactants apart", "eV": {"r²SCAN+rVV10": -0.92, "optB88-vdW": -0.9, "rev-vdW-DF2": -0.83, "RPBE": 1.04}, "agreement": "The slab's 3 methods with dispersion agree on the sign, and span 0.09 eV, or 10% of r²SCAN+rVV10's value. RPBE, without dispersion, has the opposite sign to r²SCAN+rVV10."}], "states": [{"state": "the path's start", "is": "a minimum", "energy_eV": -1.42, "lengths_Å": {"C102–H109": 1.08, "H109–Si81": 3.23, "C102–Ti77": 4.31}, "bonded_neighbours_Å": {"Ti77": "8 Si at 2.50 to 2.84", "Si81": "Ti49 2.51, Ti77 2.68, Ti74 2.79, Ti73 2.79, Si58 2.54, Si93 2.54, Si90 2.79, Si94 2.81", "C102": "H109 1.08, C103 1.41, C101 1.42, Hf97 2.51", "H109": "C102 1.08"}, "bader_charges_e": {"Ti77": 1.21, "Si81": -0.59, "C102": -0.15, "H109": 0.06, "sum over the atoms from the gas": -0.09}, "work_function_eV": 2.68, "dipole_e_Å": 1.05, "other_bonds_since_the_reactants": "Ti74–C124 formed"}, {"state": "the saddle", "is": "a saddle", "energy_eV": -0.82, "lengths_Å": {"C102–H109": 1.52, "H109–Si81": 1.8, "C102–Ti77": 2.24}, "imaginary_wavenumber_per_cm": 739, "bonded_neighbours_Å": {"Ti77": "H109 1.89, C102 2.24, 8 Si at 2.63 to 3.16", "Si81": "H109 1.80, Si58 2.42, Si90 2.64, Si94 2.82, Ti49 2.50, Ti74 2.63, Ti77 2.64, Ti73 2.82", "C102": "C103 1.43, C101 1.44, Ti77 2.24, Hf97 2.62", "H109": "Si81 1.80, Ti77 1.89"}, "bader_charges_e": {"Ti77": 1.39, "Si81": -0.33, "C102": -0.43, "H109": -0.26, "sum over the atoms from the gas": -0.81}, "work_function_eV": 3.02, "dipole_e_Å": 0.75, "other_bonds_since_the_reactants": "Ti73–C128 and Ti74–H127 formed, and Si81–Si93 parted"}, {"state": "the path's end", "is": "a minimum", "energy_eV": -0.92, "lengths_Å": {"C102–H109": 1.98, "H109–Si81": 1.59, "C102–Ti77": 2.19}, "bonded_neighbours_Å": {"Ti77": "H109 1.92, C102 2.19, Si70 2.67, Si81 2.68, Si87 2.70, Si94 2.77, Si61 2.78, Si93 2.80, Si85 2.97", "Si81": "H109 1.59, Si58 2.41, Si90 2.58, Si94 2.87, Ti49 2.49, Ti74 2.62, Ti77 2.68, Ti73 2.78", "C102": "C103 1.43, C101 1.43, Ti77 2.19, Hf97 2.63", "H109": "Si81 1.59, Ti77 1.92"}, "bader_charges_e": {"Ti77": 1.44, "Si81": -0.01, "C102": -0.46, "H109": -0.64, "sum over the atoms from the gas": -1.28}, "work_function_eV": 3.16, "dipole_e_Å": 0.63, "other_bonds_since_the_reactants": "Ti77–H109 formed, and Si81–Si93 parted"}], "vibrations_at_its_top": {"method": "r²SCAN+rVV10, harmonic, with imaginary wavenumbers written as negative", "moving_atoms": "C14H20HfSi", "zero_point_energy_less_the_reactants_eV": -0.16, "wavenumbers_per_cm": [3238, 3227, 3215, 3208, 3202, 3182, 3182, 3103, 3101, 3083, 3073, 3072, 3067, 3014, 3010, 2970, 2964, 2854, 2794, 1524, 1498, 1494, 1494, 1478, 1474, 1438, 1419, 1416, 1411, 1410, 1404, 1400, 1397, 1396, 1379, 1372, 1298, 1272, 1268, 1259, 1239, 1188, 1087, 1070, 1066, 1057, 1056, 1045, 1042, 1039, 1027, 991, 987, 964, 949, 908, 900, 880, 874, 870, 865, 856, 821, 815, 808, 797, 765, 648, 643, 632, 630, 621, 607, 584, 541, 449, 429, 409, 354, 343, 340, 334, 327, 315, 310, 294, 293, 285, 277, 246, 240, 202, 198, 196, 182, 180, 175, 160, 151, 133, 101, 92, 65, 60, 31, 30, 26, -744]}, "positions_Å": {"the saddle": "Ti73 0.40 2.38 12.45; Ti74 4.04 -0.74 12.51; Ti77 4.82 3.72 12.62; Si81 3.13 1.72 12.29; Hf97 2.99 1.79 16.26; C98 4.01 3.90 17.02; C99 5.05 2.94 17.05; C100 5.84 2.50 18.25; C101 5.32 2.58 15.71; C102 4.51 3.36 14.81; C103 3.66 4.14 15.67; H104 3.59 4.40 17.88; H105 6.68 3.18 18.41; H106 6.26 1.50 18.11; H107 5.24 2.50 19.16; H108 6.09 1.88 15.40; H109 3.77 2.60 13.72; H110 2.91 4.83 15.33; C111 1.20 1.73 18.04; C112 1.06 0.49 17.36; C113 -0.15 -0.01 16.63; C114 2.25 -0.24 17.58; C115 3.12 0.54 18.38; C116 2.45 1.75 18.69; H117 0.46 2.52 18.06; H118 -0.75 -0.65 17.28; H119 0.13 -0.60 15.76; H120 -0.78 0.81 16.29; H121 2.46 -1.22 17.19; H122 4.10 0.26 18.72; H123 2.83 2.56 19.29; C124 3.75 -0.03 15.09; H125 2.84 -0.53 14.72; H126 4.35 -0.75 15.65; H127 4.39 0.40 14.30; C128 1.18 2.39 15.00; H129 0.82 1.43 14.60; H130 0.36 2.90 15.51; H131 1.57 3.06 14.21", "the path's end": "Ti77 4.78 3.70 12.68; Si81 3.07 1.68 12.26; Hf97 3.10 1.89 16.25; C98 4.12 3.99 17.07; C99 5.16 3.02 17.10; C100 5.93 2.56 18.29; C101 5.45 2.70 15.75; C102 4.66 3.50 14.86; C103 3.80 4.25 15.72; H104 3.68 4.47 17.94; H105 6.77 3.24 18.48; H106 6.35 1.56 18.14; H107 5.32 2.54 19.20; H108 6.21 2.00 15.44; H109 3.60 2.46 13.54; H110 3.05 4.96 15.39; C111 1.30 1.81 18.04; C112 1.17 0.57 17.36; C113 -0.04 0.07 16.64; C114 2.36 -0.15 17.57; C115 3.23 0.63 18.37; C116 2.56 1.84 18.68; H117 0.56 2.60 18.06; H118 -0.64 -0.56 17.30; H119 0.22 -0.52 15.76; H120 -0.68 0.89 16.30; H121 2.57 -1.13 17.17; H122 4.22 0.35 18.70; H123 2.94 2.64 19.29; C124 3.82 0.06 15.08; H125 2.89 -0.44 14.74; H126 4.43 -0.67 15.63; H127 4.44 0.48 14.26; C128 1.26 2.48 15.00; H129 0.93 1.50 14.61; H130 0.43 2.96 15.52; H131 1.63 3.15 14.21"}, "notes_on_the_results": {"doubts": ["By the path's end, Si81–Si93 parted too. The energies include that."]}}, {"sort": "scission of its Hf–Me bond", "equation": "Hf(MeCp)₂Me₂ → Hf(MeCp)₂Me* + Me*", "reacting_bonds": {"where_the_path's_search_began": "with only the ligand brought to a Ti atom bonded to eight Si and two Ti", "bonds_to_break": ["Hf97–C124"], "pairs_that_the_search_drew_together": ["C124–Ti74"]}, "outcome": "Two saddles were found on the path.", "doubts": ["Some of these results are doubtful; see the notes after them."], "values": [{"quantity": "barrier, from the bound molecule to the highest saddle", "eV": {"r²SCAN+rVV10": 0.57, "optB88-vdW": 0.55, "rev-vdW-DF2": 0.36, "RPBE": 1.0}, "agreement": "The slab's 3 methods with dispersion span 0.21 eV, or 37% of r²SCAN+rVV10's value."}, {"quantity": "energy of the highest saddle, from the reactants apart", "eV": {"r²SCAN+rVV10": -1.18, "optB88-vdW": -1.18, "rev-vdW-DF2": -1.17, "RPBE": 1.17}, "agreement": "The slab's 3 methods with dispersion agree on the sign, and span 0.01 eV, or 1% of r²SCAN+rVV10's value. RPBE, without dispersion, has the opposite sign to r²SCAN+rVV10."}, {"quantity": "reaction energy with all the products on the surface, from the reactants apart", "eV": {"r²SCAN+rVV10": -1.97, "optB88-vdW": -1.89, "rev-vdW-DF2": -1.9, "RPBE": 0.39}, "agreement": "The slab's 3 methods with dispersion agree on the sign, and span 0.08 eV, or 4% of r²SCAN+rVV10's value. RPBE, without dispersion, has the opposite sign to r²SCAN+rVV10."}], "notes": ["In the potential, 1 of the 16 paths that were found reached the product with no saddle.", "In optB88-vdW the atoms' moments differ much from r²SCAN+rVV10's in saddle 2 and the path's end.", "In rev-vdW-DF2 the atoms' moments differ much from r²SCAN+rVV10's in saddle 2 and the path's end.", "In RPBE the atoms' moments differ much from r²SCAN+rVV10's in saddle 2 and the path's end."], "states": [{"state": "saddle 1", "is": "a saddle", "energy_eV": -1.18, "lengths_Å": {"Hf97–C124": 2.41, "C124–Ti74": 2.17}, "imaginary_wavenumber_per_cm": 60, "bonded_neighbours_Å": {"Ti74": "H127 2.04, H125 2.14, C124 2.17, 8 Si at 2.62 to 2.98", "Hf97": "10 C at 2.40 to 2.82, Si94 3.02, Si81 3.11", "C124": "H126 1.09, H125 1.11, H127 1.12, Ti74 2.17, Hf97 2.41"}, "bader_charges_e": {"Ti74": 1.35, "Hf97": 2.1, "C124": -0.6, "sum over the atoms from the gas": -0.23}, "work_function_eV": 3.17, "dipole_e_Å": 0.61, "other_bonds_since_the_reactants": "Ti74–H125, Ti74–H127, Ti77–C128, Ti77–H129, Ti77–H131, Si81–Hf97 and Si94–Hf97 formed, and Hf97–C101 parted"}, {"state": "the path's end", "is": "a minimum", "energy_eV": -1.97, "lengths_Å": {"Hf97–C124": 4.37, "C124–Ti74": 2.79}, "bonded_neighbours_Å": {"Ti74": "8 Si at 2.56 to 2.91", "Hf97": "C128 2.29, C103 2.46, C115 2.50, C116 2.51, C114 2.53, C111 2.55, C112 2.59, Si81 2.68, Si94 2.70", "C124": "H127 1.09, H125 1.10, H126 1.12, Si88 1.94"}, "bader_charges_e": {"Ti74": 1.23, "Hf97": 1.83, "C124": -0.7, "sum over the atoms from the gas": -0.81}, "moments_muB": {"cell": 1.47, "Ti74": 0.02, "Hf97": 0.0, "C124": 0.0}, "work_function_eV": 3.32, "dipole_e_Å": 0.48, "other_bonds_since_the_reactants": "Ti77–C128, Ti77–H131, Ti78–C101, Si81–Hf97, Si87–Si92, Si88–C124 and Si94–Hf97 formed, and Si83–Si95, Si84–Si96, Hf97–C99, Hf97–C101 and Hf97–C102 parted"}], "notes_on_the_results": {"doubts": ["By the path's end, Si83–Si95 and Si84–Si96 parted too. The energies include that.", "At saddle 1 none of the step's own bonds is clearly forming or breaking: each is either well beyond a bond's length or little changed by the unstable mode, in which H108 moves most. So it's either a very loose saddle or that of another motion on the way, such as a group's turning. Values that rest on it are this path's, and a better path may lie lower.", "At saddle 2 none of the step's own bonds is clearly forming or breaking: each is either well beyond a bond's length or little changed by the unstable mode, in which H126 moves most. So it's either a very loose saddle or that of another motion on the way, such as a group's turning. Values that rest on it are this path's, and a better path may lie lower."]}}], "other_sorts_that_were_searched": [{"sort": "scission of its Hf–MeCp bond", "equation": "Hf(MeCp)₂Me₂ → Hf(MeCp)Me₂* + MeCp*", "outcome": "In DFT its product fell back, with no barrier."}], "rates": {"about": "Rates are by transition-state theory, from each named method's energies on r²SCAN+rVV10's structures, with a value for each temperature. The spread is the range of the methods' logarithms. rev-vdW-DF2 and optB88-vdW are close kin, so their agreement shows little. Gases are ideal, with their translation, rigid rotation, symmetry number and spin. Calculated vibrations are r²SCAN+rVV10's harmonic ones, of the whole molecule and of the surface's light atoms that it engages. A small imaginary one counts as real, and any under 50 cm⁻¹ is raised to that. Every site is taken to cover 0.2 nm², to match the calculated one, to ignore its neighbours and to trap each molecule that strikes it while it's empty. Desorption follows from that by detailed balance. “At once” marks a constant over kT/h, about 10¹³ s⁻¹, where this theory fails and no spread is given. A reaction's rate is how fast an unreacted site is converted for good, if that were its only reaction. A product can fall back until its by-product leaves, or until a further step uses it up, which is assumed to take a second. Only the time that a site spends unreacted is counted, so a rate can exceed that step's. An H atom that splits off an arriving molecule on a metal is assumed not to return. The rate includes the wait for a molecule, so it can't exceed the collisions, and methods that all reach that limit may still differ on the barrier. Tunnelling, other conformers and a weakly bound molecule's free gliding are left out, so the spread isn't the whole error. These are single steps on an ideal face, and not rates of growth.", "celsius": [150, 250, 350, 450], "gas_pressure_Pa": 10, "log10_collisions_with_a_site_per_second": [4.1, 4.1, 4.0, 4.0], "the_whole_molecule": {"vibrations": "calculated", "entropy_of_adsorption_J_per_mol_K_at_250_C_and_1_bar": -199, "desorption": {"log10_prefactor_per_second_at_250_C": 18.3, "arrhenius_activation_energy_eV_at_250_C": {"r²SCAN+rVV10": 1.66, "rev-vdW-DF2": 1.44, "optB88-vdW": 1.65}, "log10_rate_constant_per_second": {"r²SCAN+rVV10": [-1.6, 2.2, 4.8, 6.6], "rev-vdW-DF2": [1.1, 4.4, 6.6, 8.2], "optB88-vdW": [-1.4, 2.3, 4.9, 6.7], "spread": [2.7, 2.2, 1.8, 1.6]}}, "log10_share_of_sites_taken_if_it_did_not_react": {"r²SCAN+rVV10": [0.0, 0.0, -0.8, -2.6], "rev-vdW-DF2": [0.0, -0.5, -2.5, -4.1], "optB88-vdW": [0.0, 0.0, -0.9, -2.7], "spread": [0.0, 0.5, 1.7, 1.5]}}, "reactions": [{"equation": "Hf(MeCp)₂Me₂ → C₁₄H₁₉Hf* + H*, by C–H scission", "note": "By r²SCAN+rVV10 at 150 °C its H could return within a second, so its rate holds only if that H is carried off.", "vibrations": "calculated", "over_its_transition_state_from_the_bound_molecule": {"log10_prefactor_per_second_at_250_C": 11.6, "arrhenius_activation_energy_eV_at_250_C": {"r²SCAN+rVV10": 0.77, "rev-vdW-DF2": 0.6, "optB88-vdW": 0.79}, "log10_rate_constant_per_second": {"r²SCAN+rVV10": [2.5, 4.2, 5.4, 6.3], "rev-vdW-DF2": [4.4, 5.8, 6.7, 7.4], "optB88-vdW": [2.3, 4.1, 5.3, 6.2], "spread": [2.1, 1.7, 1.4, 1.2]}}, "log10_reverse_rate_constant_per_second": {"r²SCAN+rVV10": [12.3, 12.5, 12.6, 12.7], "rev-vdW-DF2": [12.6, 12.7, 12.8, 12.9], "optB88-vdW": [12.1, 12.3, 12.4, 12.5], "spread": [0.5, 0.4, 0.4, 0.4]}, "log10_chance_that_a_colliding_molecule_reacts_before_it_leaves": {"r²SCAN+rVV10": [0.0, 0.0, -0.1, -0.6], "rev-vdW-DF2": [0.0, 0.0, -0.3, -0.9], "optB88-vdW": [0.0, 0.0, -0.2, -0.7], "spread": [0.0, 0.0, 0.2, 0.3]}, "log10_rate_per_site_per_second_if_it_were_the_only_reaction": {"r²SCAN+rVV10": [2.4, 3.8, 3.9, 3.4], "rev-vdW-DF2": [3.9, 4.0, 3.7, 3.1], "optB88-vdW": [2.2, 3.7, 3.9, 3.3], "spread": [1.7, 0.3, 0.2, 0.3]}}, {"equation": "Hf(MeCp)₂Me₂ → Hf(MeCp)₂Me* + Me*", "note": "By r²SCAN+rVV10 at 150 °C its product mostly falls back, so its rate rests on the assumed further step, and would be higher if that is quicker, as when its parts move apart on the metal or one of them desorbs.", "vibrations": "calculated", "over_its_transition_state_from_the_bound_molecule": {"log10_prefactor_per_second_at_250_C": 11.1, "arrhenius_activation_energy_eV_at_250_C": {"r²SCAN+rVV10": 0.54, "rev-vdW-DF2": 0.33, "optB88-vdW": 0.52}, "log10_rate_constant_per_second": {"r²SCAN+rVV10": [4.7, 5.9, 6.7, 7.3], "rev-vdW-DF2": [7.2, 7.9, 8.4, 8.8], "optB88-vdW": [4.8, 6.0, 6.8, 7.4], "spread": [2.5, 2.0, 1.7, 1.5]}}, "log10_reverse_rate_constant_per_second": {"r²SCAN+rVV10": [2.0, 3.9, 5.2, 6.1], "rev-vdW-DF2": [2.6, 4.4, 5.6, 6.4], "optB88-vdW": [2.9, 4.6, 5.7, 6.6], "spread": [0.9, 0.7, 0.5, 0.5]}, "log10_rate_of_first_reaching_its_product_per_site_per_second": {"r²SCAN+rVV10": [4.0, 4.1, 4.0, 3.9], "rev-vdW-DF2": [4.1, 4.1, 4.0, 3.9], "optB88-vdW": [4.0, 4.1, 4.0, 3.9], "spread": [0.1, 0.0, 0.0, 0.0]}, "log10_rate_per_site_per_second_if_it_were_the_only_reaction": {"r²SCAN+rVV10": [2.6, 2.0, 0.8, -1.3], "rev-vdW-DF2": [4.0, 3.0, 0.3, -1.8], "optB88-vdW": [2.0, 1.4, 0.2, -1.8], "spread": [2.0, 1.6, 0.6, 0.5]}}]}, "notes_on_the_results": {"doubts": ["This four-layer slab takes a slight (2×1) distortion, which is calculated and not a measured one.", "The face has rearranged under the bound molecule, in that 5 of its Si–Si and 2 of its Ti–Si bonds parted. The binding includes that, and no barrier to it was searched for."]}, "run_times": ["placing of the adsorbate's starts, by geometry alone: 10 s on 4 vCPUs (Intel Xeon).", "relaxations with a learned potential, and not DFT, 2 runs (131 atoms): 4 to 31 s each on one shared H100.", "anneals by molecular dynamics, and relaxations with a learned potential, and not DFT, 3 runs (131 atoms): 40 to 77 s each on one shared H100.", "search for poses with the learned potential PET-MAD-S 1.6.0 and D3 (131 atoms): 1,030 s on 16 vCPUs (Intel Xeon).", "r²SCAN+rVV10 relaxation, with the learned potential PET-MAD choosing the steps, 9 runs (96 to 131 atoms): 149 to 1,669 s each on 16 vCPUs (AMD EPYC, Intel Xeon).", "r²SCAN+rVV10 single point, with a search for lower electronic states, 14 runs (96 to 131 atoms): 959 to 5,496 s each on 16 vCPUs (AMD EPYC, Intel Xeon).", "r²SCAN+rVV10 relaxation of a molecule in the DFT code, with the learned potential PET-MAD choosing the steps (35 atoms): 35 s on 16 vCPUs (AMD EPYC).", "r²SCAN+rVV10 single point of a molecule in the DFT code, with a search for lower electronic states (35 atoms): 55 s on 16 vCPUs (AMD EPYC).", "search for the step's paths with the learned potential PET-MAD and D3(BJ), 3 runs (131 atoms): 2,591 to 4,943 s each on 32 vCPUs (AMD EPYC).", "r²SCAN+rVV10 search for saddles and their ends in the DFT code, with the learned potential PET-MAD choosing the steps, 3 runs (131 atoms): 5,516 to 19,863 s each on 32 vCPUs (AMD EPYC, Intel Xeon).", "r²SCAN+rVV10 search for saddles and their ends in the DFT code, with the learned potential PET-MAD choosing the steps, 4 runs (131 atoms): 5,108 to 20,852 s each on 16 vCPUs (AMD EPYC, Intel Xeon).", "a run of the DFT code that needed more memory (131 atoms): 1,289 s on 16 vCPUs (AMD EPYC).", "r²SCAN+rVV10 single point, with a search for lower electronic states, 2 runs (131 atoms): 942 to 1,295 s each on 32 vCPUs (AMD EPYC, Intel Xeon).", "r²SCAN+rVV10 relaxation, with the learned potential PET-MAD choosing the steps (131 atoms): 1,793 s on 32 vCPUs (Intel Xeon).", "rev-vdW-DF2 single point of a molecule in the DFT code, with a search for lower electronic states (35 atoms): 36 s on 16 vCPUs (AMD EPYC).", "optB88-vdW single point of a molecule in the DFT code, with a search for lower electronic states (35 atoms): 30 s on 16 vCPUs (AMD EPYC).", "RPBE single point of a molecule in the DFT code, with a search for lower electronic states (35 atoms): 23 s on 16 vCPUs (AMD EPYC).", "rev-vdW-DF2 single point, with a search for lower electronic states, 2 runs (96 to 131 atoms): 300 to 514 s each on 16 vCPUs (AMD EPYC).", "optB88-vdW single point, with a search for lower electronic states, 2 runs (96 to 131 atoms): 337 to 1,256 s each on 16 vCPUs (AMD EPYC).", "RPBE single point, with a search for lower electronic states, 2 runs (96 to 131 atoms): 292 to 722 s each on 16 vCPUs (AMD EPYC).", "rev-vdW-DF2 single points on 5 structures in the DFT code, with a search for lower electronic states (131 atoms): 2,545 s on 32 vCPUs (Intel Xeon).", "optB88-vdW single points on 5 structures in the DFT code, with a search for lower electronic states (131 atoms): 1,440 s on 32 vCPUs (AMD EPYC).", "RPBE single points on 5 structures in the DFT code, with a search for lower electronic states (131 atoms): 1,234 s on 32 vCPUs (AMD EPYC).", "rev-vdW-DF2 single points on 3 structures in the DFT code, with a search for lower electronic states (131 atoms): 5,360 s on 16 vCPUs (Intel Xeon).", "optB88-vdW single points on 3 structures in the DFT code, with a search for lower electronic states (131 atoms): 5,733 s on 16 vCPUs (Intel Xeon).", "RPBE single points on 3 structures in the DFT code, with a search for lower electronic states (131 atoms): 4,278 s on 16 vCPUs (Intel Xeon).", "r²SCAN+rVV10 force constants by finite differences in the DFT code, 43 runs (35 to 131 atoms): 625 to 7,148 s each on 16 vCPUs (AMD EPYC, Intel Xeon)."]}